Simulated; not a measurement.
{"material": "amorphous Ta₇₇Nb₂₃ oxide", "family": "optical oxide films and glasses", "design": {"base": "Ta", "second": "Nb", "second_percent": 23, "third": null, "third_percent": 0, "fourth": null, "fourth_percent": 0}, "nominal_atomic_percent": {"Nb": 6.57, "O": 71.43, "Ta": 22.0}, "method": "The learned potential PET-MAD-S 1.6 cooled 6 melts of about 98 atoms (starting temperature 3900 to 4400 K) at 86 to 96 K/ps, with its pressure corrected to DFT's, to 45% of their starting temperature, and then to 300 K in a few ps. r²SCAN+rVV10 then relaxed each glass's atoms and volume at 0 K. Springs kept the hot anions from pairing. So fast a quench leaves more disorder than a real glass has, and the composition may really crystallise or unmix. VASP then calculated the cells in r²SCAN+rVV10 at one k-point, without spin. A cell counts as relaxed if no force is over 0.15 eV/Å. A learned potential proposes how the ions follow a strain or a field, and directions in which it slides are pinned. That can leave one cell's modulus a fifth too high. The moduli are Voigt's averages, an upper bound. Neighbours are counted within 1.32 times the cation's usual distance to its three nearest anions, and their means are over the cations. The mean bond length averages each kind of bond's median. The formation energy is from the elements' crystals and molecules, whose runs had their own cutoff and k-meshes, with no correction. The electrons' responses are plain r²SCAN's. The spectrum is of independent electrons on a finer mesh, with the empty bands raised by HSE06's shift. Tauc's line is fitted where α is 30,000 to 200,000 per cm, and no gap is given where it ends well below the cells' lowest transitions. The index is at 633 nm, from ε∞ in a finite field, with that spectrum's dispersion.", "check_against_measurements": {"summary": "Against measurements on dense films and bulk glasses of oxides and oxynitrides, this method's mean error, and its root-mean-square error in a change, were: density 1% low and 5% (45 cases); Young's modulus 18% low and 21% (29 cases); index 1% high and 3% (34 cases); dielectric constant κ 3% low and 37% (76 cases); Tauc gap 13% low and 23% (31 cases, and 1 with no value). Over amorphous materials of all sorts, they were 1% high and 2% for 50 bond lengths, and 1% high and 13% for 53 coordination numbers. No formation energy or thermal conductivity was compared.", "properties": {"density": {"bar": "met", "least_change_taken_as_resolved": "12%"}, "Young's modulus": {"bar": "missed, with an error in a change of 21% (23% among films), against a bar of 11% and 64% for predicting no change", "least_change_taken_as_resolved": "26%"}, "refractive index": {"bar": "missed, with an error in a change of 4.1% among films, against a bar of 3.5% and 19% for predicting no change", "least_change_taken_as_resolved": "7%"}, "dielectric constant κ": {"bar": "missed, with an error in a change of 37% (45% among films), against a bar of 15% and 90% for predicting no change", "least_change_taken_as_resolved": "57%"}, "Tauc gap": {"bar": "missed, with an error in a change of 23%, against a bar of 9% and 39% for predicting no change", "least_change_taken_as_resolved": "26%"}, "mean bond length": {"bar": "missed, with an error in a change of 2.7% among films, against a bar of 2% and 22% for predicting no change", "least_change_taken_as_resolved": "4%"}, "mean coordination number": {"bar": "missed, with an error in a change of 13% (15% among films), against a bar of 10% and 69% for predicting no change", "least_change_taken_as_resolved": "17%"}}}, "density_g_per_cm3": {"mean": 6.678, "standard_error": 0.032, "cells": 6}, "youngs_modulus_gpa": {"mean": 93.671, "standard_error": 4.447, "cells": 6}, "refractive_index": {"mean": 2.123, "standard_error": 0.011, "cells": 4}, "static_dielectric_constant": {"mean": 20.389, "standard_error": 0.687, "cells": 4}, "tauc_gap_ev": {"mean": 4.375, "standard_error": 0.097, "cells": 4}, "mean_coordination": {"mean": 5.607, "standard_error": 0.048, "cells": 6}, "mean_bond_length_angstrom": {"mean": 1.956, "standard_error": 0.007, "cells": 6}, "formation_energy_ev_per_atom": {"mean": -2.986, "standard_error": 0.005, "cells": 6}, "reuss_lower_bound_on_youngs_modulus_gpa": 85.377, "neighbours": {"Nb": {"O": {"number": 5.359, "median_distance_angstrom": 1.943}}, "O": {"Nb": {"number": 0.498, "median_distance_angstrom": 1.943}, "Ta": {"number": 1.745, "median_distance_angstrom": 1.959}}, "Ta": {"O": {"number": 5.682, "median_distance_angstrom": 1.959}}}, "spectrum": {"note": "Near and below the gap it includes the defect states that so fast a quench leaves.", "photon_energy_ev": [3.4, 3.9, 4.4, 4.9, 5.4, 5.9, 6.4, 6.9, 7.4], "epsilon_2": [0.0, 0.0, 0.034, 0.714, 2.672, 4.833, 5.76, 5.729, 5.25]}, "notes_on_the_results": {"remarks": ["HSE06's highest filled and lowest empty levels at Γ, which may be a defect's, lie 4.51, 4.29, 4.63, 4.35 eV apart in the cells. It puts the six levels on each side of the gap 1.05 eV further apart, on average, than r²SCAN does.", "Tauc's line is fitted to the cells' mean r²SCAN spectrum of independent electrons, raised by that much, where α is 30,000 to 200,000 cm⁻¹. α first reaches 10,000 cm⁻¹ at 4.55 eV and 100,000 cm⁻¹ at 5.05 eV.", "The cells' own indices are 2.117, 2.106, 2.113, 2.156, and those cells' mean density is 6.653 g/cm³."]}, "run_times": ["melt and quench on the learned potential PET-MAD-S 1.6 (with VASP's single points, to correct its pressure), 6 runs (98 atoms): 7,045 to 9,386 s each on 4 vCPUs (AMD EPYC).", "r²SCAN+rVV10 relaxation in VASP, 6 runs (98 atoms): 424 to 1,034 s each on 16 vCPUs (AMD EPYC, Intel Xeon).", "r²SCAN response to a field in VASP, 4 runs (98 atoms): 1,838 to 2,974 s each on 16 vCPUs (AMD EPYC, Intel Xeon).", "r²SCAN+rVV10 force constants in VASP, 4 runs (98 atoms): 598 to 805 s each on 16 vCPUs (AMD EPYC, Intel Xeon).", "r²SCAN+rVV10 elastic constants in VASP, 6 runs (98 atoms): 1,025 to 1,674 s each on 16 vCPUs (AMD EPYC, Intel Xeon).", "HSE06 levels in VASP, 4 runs (98 atoms): 252 to 311 s each on 16 vCPUs (AMD EPYC, Intel Xeon).", "r²SCAN optical spectrum in VASP, 4 runs (98 atoms): 658 to 973 s each on 16 vCPUs (AMD EPYC, Intel Xeon).", "r²SCAN response to a field in VASP (again, by damped steps, as the Born charges had missed their sum rule) (98 atoms): 5,507 s on 16 vCPUs (AMD EPYC)."]}